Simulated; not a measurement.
{"reaction": "Ti(NH2)3(NMe2) → Ti(NH2)3 + NMe2", "what": "Loss of NMe2 from triamido(dimethylamido)titanium as a radical, in the gas", "ligands": {"NH2": "amido", "NMe2": "dimethylamido"}, "about": "Each species is calculated as one uncharged molecule in vacuum, in its lowest form found, whatever its form in a real solid, liquid or vapour. Molecules are chosen to fill series, and some have never been made.", "series": ["Loss of NMe2 from M(NH2)3(NMe2) as a radical, in the gas", "Loss of X from Ti(NH2)3X as a radical, in the gas", "Loss of NMe2 from Ti(NMe2)Z3 as a radical, in the gas", "Loss of NMe2 from Ti(NMe2)ₙ(NH2)₄₋ₙ as a radical, in the gas"], "method": {"program": "The DFT code, in Gaussian basis sets, with all electrons and scalar relativity (X2C).", "structures": "Shapes, conformers and spins were searched with the learned potential OrbMol-v2. The lowest few of each spin were then relaxed in PBE0-D3(BJ), which also gave the harmonic vibrations. That used x2c-TZVPPall on C and H, and the energies' basis on other atoms.", "energies": "Single points on those structures, each with a search for lower electronic states, in x2c-TZVPPall (quadruple zeta from K on) with added diffuse functions, and with no counterpoise correction. Open shells are unrestricted, and so is a singlet where that lowers it. Each species has the spin that is lowest in ωB97M-V, which is the main method. ωB97M(2) is a double hybrid. Its second-order term can fail badly for a partly filled d shell, above all in the first row.", "CCSD(T)": "On restricted Hartree–Fock orbitals, in x2c-TZVPPall, plus MP2's change on going to x2c-QZVPPall with added diffuse functions. Hf to Hg instead have cc-pwCVTZ-PP and cc-pwCVQZ-PP, with core potentials. The valence is correlated, with any shells just under it, and the rest is frozen. It isn't extrapolated to a complete basis.", "thermal_terms": "An ideal gas at 1 bar, of rigid rotors with PBE0-D3(BJ)'s unscaled harmonic vibrations. The entropy of modes under about 100 cm⁻¹ is damped by Grimme's formula. Only one conformer counts, so entropies and free energies of floppy molecules are rough. All the methods share these terms, and the spin–orbit shift.", "charges_and_bond_orders": "Intrinsic charges and spin populations come from the DFT code's own form of intrinsic atomic orbitals, and bond orders are Wiberg–Mayer indices in similar orbitals.", "spin_orbit_coupling": "Only degenerate radicals' first-order lowering is counted, from their PBE0 orbitals, or for a free atom from the DFT code's built-in PBE atom."}, "check_against_measurements": "This reaction counts as unchecked, as the check had too few cases like it. On 30 measured transition metals' bond enthalpies (nearly all to F, Cl or methyl, and none of them to Zr or Hf), ωB97M-V is off by a mean of 18 kJ/mol (4.8%), and passes the marks that were set beforehand.", "check_of_the_search": "Of 139 random reactions that were searched again, with 2.5 times the effort and other random starts, 0 of 263 species and 2 of 32 saddles came out over 4 kJ/mol lower. The largest fall in a barrier was 41 kJ/mol (13%). The reaction enthalpies moved by a mean of 0.1 kJ/mol (0.04%). That leaves out 1 whose repeat hadn't ended.", "doubts": ["Some of these results are doubtful; see the notes after them."], "products_less_reactants": {"enthalpy_at_298_K_kJ_per_mol": {"ωB97M-V": 296.3, "PBE0-D3(BJ)": 298.2, "r²SCAN-D4": 309.8, "ωB97M(2)": 320.9, "CCSD(T)": 329.9}, "agreement": "The 5 values agree on its sign. They span 34 kJ/mol, or 11% of ωB97M-V's.", "its_parts_kJ_per_mol": {"ωB97M-V electronic energy": 309.2, "spin–orbit shift": 0.0, "PBE0-D3(BJ) zero-point energy": -16.0, "heating to 298 K": 3.2}, "PBE0-D3(BJ)_entropy_at_298_K_J_per_mol_K": 181, "ωB97M-V_Gibbs_energy_at_1_bar_kJ_per_mol": {"298 K": 242, "500 K": 205, "700 K": 168}, "D3(BJ)_dispersion's_part_of_PBE0's_value_kJ_per_mol": 15.6}, "the_broken_bond_in_PBE0-D3(BJ)": {"ligand": "NMe2", "distances_Å": {"Ti–N": 1.875}, "bond_order": 1.04, "relaxed_force_constant_N_per_m": 332, "ligand's_intrinsic_charge_e": -0.27, "ligand's_Bader_charge_e": -0.48, "electronic_energy_to_part_the_unrelaxed_fragments_kJ_per_mol": 349, "their_relaxation_afterwards_kJ_per_mol": {"the rest": -36, "the ligand": -2}}, "ceilings_on_the_rate": {"method": "A rough ceiling, as no path was searched: the equilibrium constant, times the rate at which the two products would rejoin if every collision of hard spheres 5 Å across did so, and at most kT/h. A barrier to rejoining, a change of spin or the need to line up makes the real rate lower, perhaps by powers of ten. It's the forward rate alone, in the high-pressure limit, so a small molecule at a reactor's pressure can be far slower, and a surface far faster. The rates aren't checked against measurements, and an error of 10 kJ/mol changes one 8-fold at 300 °C. The methods share their entropies, whose error can be tenfold too, and isn't in the spread.", "200 °C": {"log10_of_the_rate_per_s": {"ωB97M-V": -13.3, "PBE0-D3(BJ)": -13.5, "r²SCAN-D4": -14.8, "ωB97M(2)": -16.1, "CCSD(T)": -17.0}, "spread_across_methods_in_powers_of_ten": 3.7, "in_ωB97M-V": {"set_by": "the products' parting", "ΔH_kJ_per_mol": 295, "log10_of_the_prefactor_of_exp(−ΔH/RT)_per_s": 19.3}}, "300 °C": {"log10_of_the_rate_per_s": {"ωB97M-V": -7.6, "PBE0-D3(BJ)": -7.8, "r²SCAN-D4": -8.9, "ωB97M(2)": -9.9, "CCSD(T)": -10.7}, "spread_across_methods_in_powers_of_ten": 3.1, "in_ωB97M-V": {"set_by": "the products' parting", "ΔH_kJ_per_mol": 294, "log10_of_the_prefactor_of_exp(−ΔH/RT)_per_s": 19.2}}, "400 °C": {"log10_of_the_rate_per_s": {"ωB97M-V": -3.7, "PBE0-D3(BJ)": -3.8, "r²SCAN-D4": -4.7, "ωB97M(2)": -5.6, "CCSD(T)": -6.3}, "spread_across_methods_in_powers_of_ten": 2.6, "in_ωB97M-V": {"set_by": "the products' parting", "ΔH_kJ_per_mol": 293, "log10_of_the_prefactor_of_exp(−ΔH/RT)_per_s": 19.1}}}, "species": [{"species": "Ti(NH2)3(NMe2)", "name": "triamido(dimethylamido)titanium", "formula": "C2H12N4Ti", "spin": "singlet", "starts_relaxed": {"by the learned potential": 32, "by DFT, until clearly higher": 3}, "in_PBE0-D3(BJ)": {"bonds_to_the_centre": [{"ligand": "NH2", "count": 3, "distances_Å": {"Ti–N": 1.906}, "bond_order": 0.99, "relaxed_force_constant_N_per_m": 305, "ligand's_intrinsic_charge_e": -0.39}, {"ligand": "NMe2", "count": 1, "distances_Å": {"Ti–N": 1.875}, "bond_order": 1.04, "relaxed_force_constant_N_per_m": 332, "ligand's_intrinsic_charge_e": -0.27}], "angles_degrees": {"N–Ti–N": [108, 109, 115]}, "centre's_charge_e": {"intrinsic": 1.39, "Bader": 2.17}, "dipole_moment_D": 0.41, "highest_filled_level_eV": -6.33, "orbital_gap_eV": 5.83, "zero_point_energy_kJ_per_mol": 408.9, "entropy_at_298_K_J_per_mol_K": 455, "strongest_harmonic_infrared_bands_[cm⁻¹,km/mol]": [[419, 204], [675, 166], [696, 209], [713, 220], [2977, 208]], "atoms_Å": "Ti 0.000 0.000 0.000; N 1.580 0.012 -1.066; H 2.523 -0.083 -0.718; H 1.612 0.206 -2.057; N -1.102 1.546 -0.167; H -1.403 2.133 0.597; H -1.405 1.959 -1.038; N -1.030 -1.517 -0.486; H -2.039 -1.548 -0.492; H -0.658 -2.337 -0.943; C 0.270 -1.165 2.790; N 0.514 -0.155 1.796; C 1.305 0.951 2.279; H -0.331 -1.969 2.367; H 1.211 -1.594 3.162; H -0.264 -0.752 3.657; H 1.462 1.692 1.489; H 0.815 1.462 3.119; H 2.296 0.620 2.622"}}, {"species": "Ti(NH2)3", "name": "triamidotitanium", "formula": "H6N3Ti", "spin": "doublet", "⟨S²⟩_in_ωB97M-V": 0.753, "starts_relaxed": {"by the learned potential": 32, "by DFT, until clearly higher": 1}, "in_PBE0-D3(BJ)": {"bonds_to_the_centre": [{"ligand": "NH2", "count": 3, "distances_Å": {"Ti–N": 1.906}, "bond_order": 1.03, "relaxed_force_constant_N_per_m": 311, "ligand's_intrinsic_charge_e": -0.4}], "angles_degrees": {"N–Ti–N": [120]}, "centre's_charge_e": {"intrinsic": 1.21, "Bader": 1.81}, "centre's_intrinsic_spin_population": 1.09, "dipole_moment_D": 0.0, "highest_filled_level_eV": -4.88, "orbital_gap_eV": 4.13, "zero_point_energy_kJ_per_mol": 190.1, "entropy_at_298_K_J_per_mol_K": 356, "strongest_harmonic_infrared_bands_[cm⁻¹,km/mol]": [[432, 358], [716, 515], [1529, 113], [3559, 100], [3652, 50]], "atoms_Å": "Ti 0.000 0.000 0.000; N -1.189 -0.685 1.323; H -1.140 -0.503 2.316; H -1.980 -1.292 1.153; N -0.232 -0.479 -1.830; H 0.333 -0.156 -2.605; H -0.942 -1.099 -2.195; N 1.421 1.164 0.507; H 1.617 1.488 1.445; H 2.111 1.564 -0.114"}}, {"species": "NMe2", "name": "dimethylaminyl radical", "formula": "C2H6N", "smiles": "C[N]C", "spin": "doublet", "⟨S²⟩_in_ωB97M-V": 0.754}], "notes_on_the_results": {"doubts": ["ωB97M-V's reaction energy is 34 kJ/mol below CCSD(T)'s 343 (both electronic), so the main value is unsure."]}, "run_times": ["search over shapes, conformers and spins, with the learned potential OrbMol-v2, 3 runs (9 to 19 atoms): 11 to 172 s each on 4 vCPUs (AMD EPYC).", "PBE0-D3(BJ) relaxations and vibrations, in the DFT code (19 atoms): 355 s on 8 vCPUs (AMD EPYC).", "single points in four functionals, with PBE0's charges and bond orders, in the DFT code (19 atoms): 143 s on 8 vCPUs (AMD EPYC).", "PBE0-D3(BJ) relaxations and vibrations, in the DFT code, 2 runs (9 to 10 atoms): 16 to 223 s each on 4 vCPUs (AMD EPYC).", "single points in four functionals, with PBE0's charges and bond orders, in the DFT code, 2 runs (9 to 10 atoms): 31 to 91 s each on 4 vCPUs (AMD EPYC).", "CCSD(T) in a triple-zeta basis, and MP2 in a quadruple-zeta one, in the DFT code (19 atoms): 394 s on 16 vCPUs (AMD EPYC).", "CCSD(T) in a triple-zeta basis, and MP2 in a quadruple-zeta one, in the DFT code, 2 runs (9 to 10 atoms): 28 to 270 s each on 8 vCPUs (AMD EPYC).", "PBE0-D3(BJ) single points of the two unrelaxed fragments, in the DFT code (10 atoms): 13 s on 4 vCPUs (AMD EPYC)."]}